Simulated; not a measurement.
{"what": "The passage of one Nb atom through graphene with a divacancy whose 4 rim atoms each carry one H.", "series": ["Metals through graphene with a divacancy whose 4 rim atoms each carry one H (the metal changes)", "Nb through openings in graphene (the opening changes)"], "method": "Plane-wave PAW DFT in our DFT code, with a smooth cutoff about 510 eV, Gaussian smearing of 0.05 eV, a dipole correction and a search for lower electronic states at each minimum and top. Structures, and every value that names no other method, are from r²SCAN+rVV10 on a shifted 2×2 k-mesh, at its own lattice constant. The values of HSE06+rVV10, rev-vdW-DF2, RPBE are single points at those structures, and not their own minima or saddles. HSE06's rVV10 has our DFT code's own fitted damping. RPBE has no dispersion. Each value under energies includes the change that r²SCAN+rVV10 gave on a shifted 4×4 k-mesh. The periodic cell is neutral, with one guest, and the sheet free-standing, with no substrate, metal film or field. Energies are static, with no zero-point or thermal terms, and with collinear spin and no spin–orbit coupling.", "search": "The learned potential PET-MAD-S 1.6 proposed the structures: it dropped the atom on up to ten spots of each face (or of one, where they're alike) and put it at 16 random places in the sheet, all within 2.5 Å of the defect's middle, and relaxed 15 ways through, of which 3 had their minima relaxed in DFT. The minima and tops given here were then relaxed in r²SCAN+rVV10, with every atom free and the cell fixed, the tops by a climbing elastic band. The atom was also dropped into the widest channel in r²SCAN+rVV10 itself. The path is the lowest over all those hops, which may be joined through copies by symmetry. Hops that looked far lower than the highest weren't climbed. No path was tried on which the atom stays behind in place of one of the sheet's, so a lower route may exist. The landings and the path were chosen on the coarser k-mesh. In choosing the deepest minimum, one more within 0.15 eV of the lowest was also compared on the finer one.", "lab_check": "The barriers are unchecked, as we found no measured one for a metal's passage through a known opening. Against related measurements, mostly on supported sheets or bulk crystals, r²SCAN+rVV10 missed two of our marks. Taking a top under the free atom's energy plus 0.3 eV as passable, it gave 4 of 5 reported outcomes (3 of them inferred with DFT's help), but not the only one that was blocked, Au at bilayer silica. For K on graphene it gave a binding 46% (0.46 eV) stronger, and a height just over 7% lower, than those on graphite, against marks of 25% and 7%. It met our marks on 6 bond lengths in graphene's holes (1.2% off on average; 4 are EXAFS fits of N-doped carbon powders) and on adatoms' sites and magnetism (5 of 6 right, but not Co's site).", "known_errors": "The search can miss a lower path or minimum. A second one, with other random starts and twice the effort, moved 5 of 58 random cases' barriers by over 0.1 eV: one down by 0.4 eV (53%), and four up by 8 to 14%. Another learned potential led DFT to a barrier over 0.1 eV lower in 2 of 27 (by 4 to 5%), and to such a deeper minimum in 1 of 28 (by 7% of its binding). Cells about twice as large moved 10 barriers by 0.05 eV on average (1.5% of their mean, but 45% of the smallest), and their binding energies by up to 7%, though the cases that depend most on the k-mesh weren't among them. In 4 cases VASP, on the same structures, differed by up to 0.02 eV in the barrier (at most 8%) and up to 0.13 eV in the binding energy (29% of that one).", "definitions": "A minimum counts if the guest has pulled none of the sheet's atoms from its place and lies within 3.3 Å of the defect's axis, or else only where no other was found. A landing is the lowest such one that an atom dropped from that side relaxed into, which can lie within the sheet, or at which the proposed paths stopped at over 0.5 Å from the middle on that side, if the way from there has the same top. A barrier is the path's top over that landing, so it leaves out the energy to get away again afterwards. The binding energy is the free atom's and the empty sheet's, less that of the deepest minimum that counts, which needn't lie on the path. A height is over the sheet's middle plane, as that lies about the atom. The solid metal is bcc Nb.", "empty_sheet": {"cell": "C70H4", "unstrained_lattice_constant_A": 2.455, "faces_are_alike": true, "widest_straight_channel_radius_to_the_nuclei_A": 1.35, "buckling_A": 1.16, "cell_moment_muB": {"r²SCAN+rVV10": 0.0, "HSE06+rVV10": 0.0, "rev-vdW-DF2": 0.0, "RPBE": 0.0}, "work_function_of_the_upper_face_eV": 4.27, "about": "This is the lowest form that was found from starts near the plain cut. One whose atoms have hopped to other sites could be lower.", "largest_move_as_the_opening_relaxed_A": 1.48}, "free_atom_moment_muB": {"r²SCAN+rVV10": 5.0, "HSE06+rVV10": 5.0, "rev-vdW-DF2": 5.0, "RPBE": 5.0}, "outcome": "A trap lies on the path, out of which the atom has to climb about 2.1 eV in r²SCAN+rVV10, more than the barrier from above. In r²SCAN+rVV10 the opening holds the atom 1.7 eV more tightly than the perfect sheet does, so getting away costs more than passing.", "energies": {"barrier_from_above_eV": {"r²SCAN+rVV10": 1.14, "HSE06+rVV10": 1.28, "rev-vdW-DF2": 0.98, "RPBE": 1.03}, "binding_energy_eV": {"r²SCAN+rVV10": 2.96, "HSE06+rVV10": 3.02, "rev-vdW-DF2": 3.44, "RPBE": 2.53}, "top_over_the_free_atom_eV": {"r²SCAN+rVV10": -1.82, "HSE06+rVV10": -1.74, "rev-vdW-DF2": -2.46, "RPBE": -1.5}, "deepest_minimum_over_the_solid_metal_eV": {"r²SCAN+rVV10": 3.8}, "top_over_the_solid_metal_eV": {"r²SCAN+rVV10": 4.95}, "deepest_minimum_over_an_adatom_on_the_perfect_sheet_eV": {"r²SCAN+rVV10": -1.72, "HSE06+rVV10": -1.82, "rev-vdW-DF2": -1.97, "RPBE": -1.8}, "top_over_an_adatom_on_the_perfect_sheet_eV": {"r²SCAN+rVV10": -0.57, "HSE06+rVV10": -0.54, "rev-vdW-DF2": -1.0, "RPBE": -0.77}}, "agreement": {"barrier_from_above": "The 4 functionals span 0.30 eV (26% of r²SCAN+rVV10's value), and agree on the sign.", "binding_energy": "The 4 functionals span 0.91 eV (31% of r²SCAN+rVV10's value), and agree on the sign.", "top_over_the_free_atom": "The 4 functionals span 0.96 eV (53% of r²SCAN+rVV10's value), and agree on the sign."}, "landing_from_above": {"height_A": 0.81, "nearest_neighbours_A": {"C": [2.2, 2.2, 2.2, 2.2]}, "guest_hirshfeld_moment_muB": 1.03, "guest_bader_charge_e": 1.44, "largest_move_of_a_sheet_atom_A": 2.59, "cell_moment_muB": {"r²SCAN+rVV10": 1.0, "HSE06+rVV10": 1.0, "rev-vdW-DF2": 1.0, "RPBE": 1.0}, "work_function_of_the_upper_face_eV": 4.12}, "top_of_the_path": {"height_A": -0.05, "nearest_neighbours_A": {"H": [1.75, 2.14], "C": [1.98, 2.05, 2.16, 2.33, 2.4, 2.46]}, "guest_hirshfeld_moment_muB": 0.12, "guest_bader_charge_e": 1.84, "sheet_bonds_opened": ["C–H from 1.08 to 2.64 Å"], "largest_move_of_a_sheet_atom_A": 1.98, "cell_moment_muB": {"r²SCAN+rVV10": 1.0, "HSE06+rVV10": 1.0, "rev-vdW-DF2": 0.97, "RPBE": 0.99}, "work_function_of_the_upper_face_eV": 4.37, "energy_of_bending_the_sheet_alone_eV": 8.59}, "lower_minimum_with_an_atom_of_the_sheet_out_of_its_place": {"under_the_deepest_that_counts_eV": 0.87, "height_A": 0.99, "from_the_axis_A": 0.42, "nearest_neighbours_A": {"H": [1.78, 2.1], "C": [2.17, 2.18, 2.18, 2.2, 2.51, 2.52]}, "sheet_bonds_opened": ["C–H from 1.08 to 3.32 Å"]}, "path": {"about": "From above to below, in r²SCAN+rVV10, without the finer mesh. Energies count from the landing from above, and the images' include the smearing's entropy.", "steps": [{"minimum_eV": 0.0, "height_A": 0.81, "nearest_neighbours_A": {"C": [2.2, 2.2, 2.2, 2.2]}}, {"hop": "climbed", "top_eV": 1.16, "images_height_A": [0.81, 0.92, 1.16, 0.88, 0.92], "images_eV": [0.0, 0.3, 1.16, 0.71, 0.15], "images_cell_moment_muB": [1.0, 1.0, 1.0, 1.0, 1.0]}, {"minimum_eV": 0.15, "height_A": 0.92, "nearest_neighbours_A": {"H": [2.06], "C": [2.14, 2.17, 2.23, 2.29, 2.42, 2.47]}}, {"hop": "climbed", "top_eV": 0.73, "images_height_A": [0.92, 1.1, 0.87, 0.91, 0.99], "images_eV": [0.15, 0.73, 0.1, -0.08, -0.87], "images_cell_moment_muB": [1.0, 1.0, 2.0, 1.0, 1.0]}, {"minimum_eV": -0.87, "height_A": 0.99, "nearest_neighbours_A": {"H": [1.78, 2.1], "C": [2.17, 2.18, 2.18, 2.2, 2.51, 2.52]}}, {"hop": "climbed", "top_eV": 1.19, "images_height_A": [0.99, 0.77, -0.05, -0.61, -0.82, -0.92], "images_eV": [-0.87, 0.54, 1.19, 0.93, 0.99, 0.01], "images_cell_moment_muB": [1.0, 1.0, 1.0, 1.0, 1.0, 2.0], "its_dips_relaxed": [{"minimum_eV": 0.9, "height_A": -0.7, "nearest_neighbours_A": {"H": [1.69, 2.09, 2.1], "C": [2.0, 2.17, 2.18, 2.19, 2.45, 2.46]}}]}, {"minimum_eV": 0.01, "height_A": -0.92, "nearest_neighbours_A": {"H": [2.11, 2.11], "C": [2.19, 2.19, 2.21, 2.21, 2.47, 2.48]}}, {"hop": "climbed", "top_eV": 0.73, "images_height_A": [-0.92, -0.94, -1.1, -1.0, -0.92], "images_eV": [0.01, 0.34, 0.73, 0.32, 0.15], "images_cell_moment_muB": [2.0, 1.0, 1.0, 1.0, 1.0]}, {"minimum_eV": 0.15, "height_A": -0.92, "nearest_neighbours_A": {"H": [2.06], "C": [2.14, 2.17, 2.23, 2.29, 2.42, 2.47]}}, {"hop": "a copy of another by symmetry", "top_eV": 1.16, "images_height_A": [-0.92, -0.88, -1.16, -0.92, -0.81], "images_eV": [0.15, 0.71, 1.16, 0.3, 0.0], "images_cell_moment_muB": [1.0, 1.0, 1.0, 1.0, 1.0]}, {"minimum_eV": 0.0, "height_A": -0.81, "nearest_neighbours_A": {"C": [2.2, 2.2, 2.2, 2.2]}}], "crosses_this_far_from_the_axis_A": 0.4, "higher_paths_tops_eV": [1.36, 1.46, 1.83]}, "structures": {"about": "Cartesian positions in Å, from r²SCAN+rVV10, of the guest and of 24 of the sheet's atoms about its way.", "cell": [[14.728, 0.0, 0.0], [-7.364, 12.755, 0.0], [0.0, 0.0, 14.0]], "empty": ["C -1.83 2.49 0.25", "C -0.61 1.87 0.58", "C -1.84 3.91 0.16", "C 0.61 -1.87 -0.58", "C 1.83 -2.49 -0.25", "C 1.92 0.40 0.58", "C 3.07 -0.34 0.25", "C 0.61 2.52 0.52", "C 1.87 1.79 0.52", "C 0.62 3.92 0.30", "C 3.05 -1.76 0.00", "C 3.08 2.50 0.30", "C -4.30 -0.36 -0.16", "C -3.08 -2.50 -0.30", "C -3.07 0.34 -0.25", "C -1.92 -0.40 -0.58", "C -3.05 1.76 0.00", "C -0.62 -3.92 -0.30", "C -1.87 -1.79 -0.52", "C -0.61 -2.52 -0.52", "H -1.04 0.14 -0.86", "H -0.64 0.83 0.86", "H 1.04 -0.14 0.86", "H 0.64 -0.83 -0.86"], "landing_from_above": ["Nb -0.01 -0.02 0.46", "C -1.85 2.50 -0.26", "C -0.57 1.84 -0.58", "C -1.84 3.88 0.01", "C 0.57 -1.84 -0.62", "C 1.85 -2.51 -0.28", "C 1.88 0.43 -0.58", "C 3.09 -0.35 -0.26", "C 0.65 2.53 -0.14", "C 1.86 1.83 -0.14", "C 0.62 3.92 0.16", "C 3.07 -1.77 -0.21", "C 3.08 2.50 0.16", "C -4.29 -0.35 -0.02", "C -3.08 -2.50 0.12", "C -3.09 0.35 -0.28", "C -1.88 -0.43 -0.62", "C -3.07 1.77 -0.21", "C -0.62 -3.92 0.11", "C -1.86 -1.83 -0.19", "C -0.65 -2.53 -0.19", "H -1.57 -0.30 -1.66", "H -0.51 1.53 -1.63", "H 1.58 0.32 -1.63", "H 0.53 -1.51 -1.66"], "top_of_the_path": ["Nb -0.05 0.40 0.18", "C -1.82 2.49 0.48", "C -0.65 1.99 1.32", "C -1.82 3.89 0.28", "C 0.62 -1.84 -0.59", "C 1.85 -2.49 -0.31", "C 1.93 0.35 0.34", "C 3.10 -0.37 0.09", "C 0.65 2.54 0.75", "C 1.88 1.78 0.52", "C 0.65 3.92 0.40", "C 3.08 -1.78 -0.13", "C 3.10 2.49 0.27", "C -4.26 -0.37 -0.18", "C -3.06 -2.52 -0.41", "C -3.03 0.34 -0.21", "C -1.85 -0.39 -0.71", "C -3.00 1.74 0.12", "C -0.60 -3.94 -0.38", "C -1.85 -1.85 -0.65", "C -0.62 -2.55 -0.60", "H -1.48 0.05 -1.67", "H -0.81 2.07 2.39", "H -0.19 -0.36 1.74", "H 0.73 -0.98 -1.27"]}, "run_times": ["relaxation with r²SCAN+rVV10 in our DFT code (2 atoms): 4 s on 8 vCPUs (AMD EPYC).", "starting structures, relaxed by the learned potential PET-MAD-S 1.6 (74 atoms): 76 s on 4 vCPUs (AMD EPYC).", "r²SCAN+rVV10 relaxations in our DFT code, with searches for lower electronic states, 22 runs (74 to 75 atoms): 94 to 1,510 s each on 16 vCPUs (AMD EPYC, Intel Xeon).", "a search for resting places and paths, by the learned potential PET-MAD-S 1.6 (75 atoms): 1,032 s on 8 vCPUs (Intel Xeon).", "r²SCAN+rVV10 climbing elastic band in our DFT code, with a search for lower electronic states at its top, 8 runs (75 atoms): 649 to 4,040 s each on 16 vCPUs (Intel Xeon).", "single points in our DFT code, with searches for lower electronic states, by r²SCAN+rVV10, rev-vdW-DF2, RPBE, 5 runs (1 to 75 atoms): 135 to 627 s each on 16 vCPUs (AMD EPYC, AMD EPYC 9755).", "HSE06+rVV10 single point in our DFT code, started from r²SCAN+rVV10's, with searches for lower electronic states, 2 runs (75 atoms): 36 to 57 s each on one H100.", "single points in our DFT code, with searches for lower electronic states, by r²SCAN+rVV10 (74 atoms): 152 s on 16 vCPUs (Intel Xeon).", "HSE06+rVV10 single point in our DFT code, started from r²SCAN+rVV10's, with searches for lower electronic states, 2 runs (1 to 74 atoms): 27 to 33 s each on one H200.", "r²SCAN+rVV10 relaxation of the solid metal in our DFT code (1 atoms): 13 s on 8 vCPUs (AMD EPYC)."]}